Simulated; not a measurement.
{"material": "amorphous Si₈₉Ba₁₁ oxynitride with 75% N", "family": "silicate glasses and oxynitrides", "design": {"base": "Si", "second": "Ba", "second_percent": 11, "third": null, "third_percent": 0, "fourth": null, "fourth_percent": 0, "nitrogen": 75}, "nominal_atomic_percent": {"Ba": 4.63, "N": 43.42, "O": 14.47, "Si": 37.48}, "method": "The learned potential PET-MAD-S 1.6 cooled 6 melts of about 101 atoms (starting temperature 3700 to 4400 K) at 81 to 96 K/ps, with its pressure corrected to DFT's, to 45% of their starting temperature, and then to 300 K in a few ps. r²SCAN+rVV10 then relaxed each glass's atoms and volume at 0 K. Springs kept the hot anions from pairing. So fast a quench leaves more disorder than a real glass has, and the composition may really crystallise or unmix. VASP then calculated the cells in r²SCAN+rVV10 at one k-point, without spin. A cell counts as relaxed if no force is over 0.15 eV/Å. A learned potential proposes how the ions follow a strain or a field, and directions in which it slides are pinned. That can leave one cell's modulus a fifth too high. The moduli are Voigt's averages, an upper bound. Neighbours are counted within 1.32 times the cation's usual distance to its three nearest anions, and their means are over the cations. The mean bond length averages each kind of bond's median. The formation energy is from the elements' crystals and molecules, whose runs had their own cutoff and k-meshes, with no correction. The electrons' responses are plain r²SCAN's. The spectrum is of independent electrons on a finer mesh, with the empty bands raised by HSE06's shift. Tauc's line is fitted where α is 30,000 to 200,000 per cm, and no gap is given where it ends well below the cells' lowest transitions. The index is at 633 nm, from ε∞ in a finite field, with that spectrum's dispersion.", "check_against_measurements": {"summary": "Against measurements on dense films and bulk glasses of oxides and oxynitrides, this method's mean error, and its root-mean-square error in a change, were: density 1% low and 5% (45 cases); Young's modulus 18% low and 21% (29 cases); index 1% high and 3% (34 cases); dielectric constant κ 3% low and 37% (76 cases); Tauc gap 13% low and 23% (31 cases, and 1 with no value). Over amorphous materials of all sorts, they were 1% high and 2% for 50 bond lengths, and 1% high and 13% for 53 coordination numbers. No formation energy or thermal conductivity was compared.", "properties": {"density": {"bar": "met", "least_change_taken_as_resolved": "12%"}, "Young's modulus": {"bar": "missed, with an error in a change of 21% (23% among films), against a bar of 11% and 64% for predicting no change", "least_change_taken_as_resolved": "26%"}, "refractive index": {"bar": "missed, with an error in a change of 4.1% among films, against a bar of 3.5% and 19% for predicting no change", "least_change_taken_as_resolved": "7%"}, "dielectric constant κ": {"bar": "missed, with an error in a change of 37% (45% among films), against a bar of 15% and 90% for predicting no change", "least_change_taken_as_resolved": "57%"}, "Tauc gap": {"bar": "missed, with an error in a change of 23%, against a bar of 9% and 39% for predicting no change", "least_change_taken_as_resolved": "26%"}, "mean bond length": {"bar": "missed, with an error in a change of 2.7% among films, against a bar of 2% and 22% for predicting no change", "least_change_taken_as_resolved": "4%"}, "mean coordination number": {"bar": "missed, with an error in a change of 13% (15% among films), against a bar of 10% and 69% for predicting no change", "least_change_taken_as_resolved": "17%"}}}, "density_g_per_cm3": {"mean": 3.264, "standard_error": 0.058, "cells": 6}, "youngs_modulus_gpa": {"mean": 155.449, "standard_error": 5.733, "cells": 6}, "refractive_index": {"mean": 1.91, "standard_error": 0.012, "cells": 4}, "static_dielectric_constant": {"mean": 8.827, "standard_error": 0.177, "cells": 4}, "tauc_gap_ev": {"mean": 4.545, "standard_error": 0.122, "cells": 4}, "mean_coordination": {"mean": 4.395, "standard_error": 0.026, "cells": 6}, "mean_bond_length_angstrom": {"mean": 1.952, "standard_error": 0.005, "cells": 6}, "formation_energy_ev_per_atom": {"mean": -1.527, "standard_error": 0.013, "cells": 6}, "reuss_lower_bound_on_youngs_modulus_gpa": 148.532, "neighbours": {"Ba": {"N": {"number": 5.25, "median_distance_angstrom": 2.921}, "O": {"number": 2.571, "median_distance_angstrom": 2.896}}, "N": {"Ba": {"number": 0.557, "median_distance_angstrom": 2.921}, "Si": {"number": 2.792, "median_distance_angstrom": 1.735}}, "O": {"Ba": {"number": 0.818, "median_distance_angstrom": 2.896}, "Si": {"number": 1.92, "median_distance_angstrom": 1.657}}, "Si": {"N": {"number": 3.232, "median_distance_angstrom": 1.735}, "O": {"number": 0.741, "median_distance_angstrom": 1.657}}}, "spectrum": {"note": "Near and below the gap it includes the defect states that so fast a quench leaves.", "photon_energy_ev": [3.5, 4.0, 4.5, 5.0, 5.5, 6.0, 6.5, 7.0, 7.5], "epsilon_2": [0.003, 0.018, 0.041, 0.166, 0.406, 0.753, 1.283, 1.96, 2.378]}, "notes_on_the_results": {"remarks": ["HSE06's highest filled and lowest empty levels at Γ, which may be a defect's, lie 3.37, 4.37, 3.67, 4.50 eV apart in the cells. It puts the six levels on each side of the gap 0.90 eV further apart, on average, than r²SCAN does.", "Tauc's line is fitted to the cells' mean r²SCAN spectrum of independent electrons, raised by that much, where α is 30,000 to 200,000 cm⁻¹. α first reaches 10,000 cm⁻¹ at 4.65 eV and 100,000 cm⁻¹ at 6.00 eV.", "The cells' own indices are 1.876, 1.918, 1.911, 1.934, and those cells' mean density is 3.297 g/cm³."]}, "run_times": ["melt and quench on the learned potential PET-MAD-S 1.6 (with VASP's single points, to correct its pressure), 6 runs (100 to 102 atoms): 3,516 to 5,171 s each on 4 vCPUs (AMD EPYC, Intel Xeon).", "r²SCAN+rVV10 relaxation in VASP, 6 runs (100 to 102 atoms): 216 to 1,214 s each on 16 vCPUs (AMD EPYC, Intel Xeon).", "r²SCAN response to a field in VASP, 4 runs (100 to 102 atoms): 518 to 719 s each on 16 vCPUs (AMD EPYC, Intel Xeon).", "r²SCAN+rVV10 force constants in VASP, 4 runs (100 to 102 atoms): 513 to 647 s each on 16 vCPUs (AMD EPYC, Intel Xeon).", "r²SCAN+rVV10 elastic constants in VASP, 6 runs (100 to 102 atoms): 502 to 911 s each on 16 vCPUs (AMD EPYC, Intel Xeon).", "HSE06 levels in VASP, 4 runs (100 to 102 atoms): 113 to 181 s each on 16 vCPUs (AMD EPYC, Intel Xeon).", "r²SCAN optical spectrum in VASP, 4 runs (100 to 102 atoms): 324 to 770 s each on 16 vCPUs (AMD EPYC, Intel Xeon)."]}